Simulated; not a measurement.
{"formula": "Am4S7", "space_group": "P-42m", "property": "plasma frequency and Fermi velocity", "method": {"name": "r²SCAN", "program": "The DFT code and BoltzTraP2 26.3.1", "known_error": "In our tests on 28 metals, its plasma frequencies missed the measured ones by 13% in the median and were mostly too high, most of all in the magnets Fe and FeSn, at 1.7 and 2.6 times the measured."}, "notes": ["BoltzTraP2 interpolated the bands from 224 irreducible k-points. The sums over the Fermi surface are at 300 K, without spin–orbit coupling. The plasma frequency is Drude's, unscreened. All electrons are taken to have one mean free path λ, which isn't calculated. Correlations that make electrons heavier are left out.", "In reality an actinide's 5f bands are much changed by spin–orbit coupling and by correlation, which are left out, so these figures are only a rough guide wherever those bands reach the Fermi level.", "These are the figures of the magnetic order that is given, and can change much with that order.", "The remaining notes are on the crystal's structure and ground state.", "Nearly all the compounds of Am from which the hull is built are copies of like elements' compounds, so a missing competing phase is likelier than usual.", "A partly filled 5f shell has several states in r²SCAN, and a calculation can end in one that is up to 0.1 eV per atom above the lowest, with another gap and another ranking of the magnetic orders. In our tests against measurement, r²SCAN bound trivalent americium too weakly, by about 0.8 eV for each Am atom, and tetravalent by 0.4. So it can make americium divalent where it really isn't.", "The ground state's moments on americium are the spins alone, without the orbital moments that spin–orbit coupling brings. In trivalent americium, the usual kind, the orbital moment cancels the spin, so americium may really have no moment.", "r²SCAN puts the filled 5f levels of americium too high and the empty ones too low, which can close a gap, and then makes its magnetic order unreliable.", "r²SCAN can give a metal moments that are too large, or that the real one lacks, and can choose the wrong order."], "caution": "The crystal's structure or ground state is in some doubt; see the notes after the results.", "values": {"plasma_frequency_eV": 3.04, "rms_fermi_velocity_1e5_m_per_s": 3.21, "resistivity_times_mean_free_path_1e-16_ohm_m2": 29.2, "lowest_plasma_frequency_eV": 0.99, "highest_plasma_frequency_eV": 3.66, "resistivity_times_mean_free_path_along_best_axis_1e-16_ohm_m2": 23.0, "resistivity_times_mean_free_path_along_worst_axis_1e-16_ohm_m2": 63.2, "spin_polarisation_of_current_percent": -51}, "structure": {"cell": {"a": 5.541, "c": 7.922}, "sites": [["Am", "4n", 0.2452, 0.2452, 0.2777], ["S", "1a", 0, 0, 0], ["S", "2e", 0.5, 0, 0], ["S", "4n", 0.255, 0.255, 0.6411]], "relaxed_in": "r²SCAN", "starting_structure": "a guess, made by putting other elements into another crystal's structure, with its cell estimated from like compounds, by learned potentials and a fit to DFT's volumes"}, "ground_state": {"method": "r²SCAN", "program": "dft", "energy_above_hull_meV_per_atom": 59, "magnetic_order": "ferromagnetic"}, "notes_on_the_results": {"notes": ["The plasma frequency is 3.66 eV in the ab plane and 0.99 along c, with a root mean square of 3.04.", "The resistivity times λ is 23.0 × 10⁻¹⁶ Ω m² in the ab plane and 63.2 along c, with a harmonic mean of 29.2.", "The mean plasma frequency is 1.50 eV for the majority spin and 2.65 eV for the minority spin, which add in squares. In these sums the two spins have 0.72 and 0.04 states per eV and atom, with root-mean-square velocities of 1.62 and 12.5 × 10⁵ m/s. With one relaxation time, the current's spin polarisation is 51%, in favour of the minority spin.", "The remaining notes are on the crystal's structure and ground state.", "Spin–orbit coupling takes the ground state's density of states at the Fermi level from 0.80 to 1.02 per eV per atom. So large a change may come from a sharp peak, and is then unreliable."]}, "run_times": {"this_property": ["r²SCAN single point with band energies, 5 runs (11 atoms, 392 k-points, spin-polarised): from 97 s (bands at 40 k-points) to 4.3 min (bands at 320 k-points) on 16 vCPUs (Intel Xeon), summing to 13 min.", "BoltzTraP2, band interpolation and Boltzmann transport, 3 runs (11 atoms): from 18 s (15 bands, 100 irreducible k-points) to 21 s (14 bands, 40 irreducible k-points) on 4 vCPUs (AMD EPYC), summing to 58 s.", "Together these used 3.5 vCPU-hours."]}}